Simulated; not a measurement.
{"conductor": "MoSi2 (C11b)", "boundary": "(112)[1-10] symmetric tilt boundary", "disorientation_deg": 60, "guest": "Ag in place of Si", "series": ["The resistance that guests add to the (112)[1-10] symmetric tilt boundary of MoSi2 (C11b)", "The resistance that Ag adds to conductors' grain boundaries"], "method": "Landauer transmission at zero bias between two semi-infinite perfect crystals, from plane-wave PAW DFT in our DFT code, in r²SCAN, PBEsol and LAK (the meta-GGA of Lebeda, Aschebrock and Kümmel), all on one structure. The junction's potential comes from a slab of 428 atoms, with about 25 Å or more of each crystal, k-points that span 38 Å or more, a Gaussian smearing of 0.1 eV and no search for lower electronic states. Each crystal's potential comes from a bulk run of its own. The plane waves fade out smoothly around 450 eV in r²SCAN, 330 eV in PBEsol and 570 eV in LAK. The conductance per area, G, is averaged over the electrons' energies at 300 K, with the atoms at rest, and is summed over 808 inequivalent k-points in r²SCAN, which the program refined. With G₁ and G₂ the perfect crystals' ballistic conductances, the specific resistance is 1/G − (1/G₁ + 1/G₂)/2, a formula that takes the arriving electrons' directions to be randomised. 1 fΩ m² is 10⁻¹⁵ Ω m². Those sizes and methods are of the cell with 1.22 guests per nm². The clean boundary has the same cutoffs, in its own repeat.", "structure_found_by": "The clean boundary is flat, ordered and at 0 K. 1,605 trials on interatomic potentials, ranked by the learned potential PET-MAD, proposed its forms, at the crystal's own composition. r²SCAN relaxed the best in a periodic bicrystal, whose boundaries are about 14 Å apart, and this is the lowest that ended soundly, or the simplest that ties with it. It was then set between two perfect crystals at r²SCAN's lattice, which were held at the offset of that bicrystal's grains, and r²SCAN relaxed the 21 Å between them again, in a slab with about 7 Å or more of each. At 1.22 guests per nm², a learned potential proposed the guest's sites, r²SCAN relaxed 4 of them, and the lowest sound one was taken. Every cell was relaxed as a bicrystal with guests at one of its two boundaries, whose grains could part and slide, and then between perfect crystals as the clean one was. The guests are an ordered array, and not a random one. The dilute guest had no moment over 0.1 μB, so no cell has spin.", "tests": "On 15 ordered grain boundaries in 11 conductors, 25 Å of each crystal in the slab changed the resistance by at most 0.5%. Relaxing a region about 10 Å thicker around each of those boundaries changed its resistance by at most 2%. As a second code, SIESTA with TBtrans repeated 200 of our smaller ordered boundaries in PBEsol, on the same structures and by the same formula. Of those, 95 had a guest, and 183 were drawn at random. It gave no result on 2 more. Our DFT code's whole resistance differed from SIESTA's by a median 1.3%, and by at most 20%. In seven null tests, in which the guest was the host's own atom in a shaken supercell, the resistance came within 1.5% of the clean boundary's, and our margin for a real change is twice that. Without the refined run, what the guests add in the main method moved by a median 0.2% of the clean boundary's resistance, and by at most 3%, in 51 cells of 19 cases. A null test at copper's coherent twin was then 3.6% off, so without that run the margin is 7% at a boundary that reflects under a tenth. None of those 51 cells was of this crystal.", "lab_check": "We found no usable measurement of what a known amount of an impurity adds to a boundary's resistance. On elemental metals' clean boundaries this method missed its lab check, as in earlier studies, since real polycrystals resisted up to several times as much.", "the_dilute_site": {"about": "In r²SCAN, PBEsol and RPBE, on r²SCAN's structures, scaled to each method's lattice, at a fixed length and at 0 K. A negative energy favours the boundary over the guest's lowest such site in the bulk. This crystal's defects settle slowly with the cell, but for Si sites at this twin the errors of the bulk's cell and of the boundary's mostly cancel. In 20 tests, twice the area moved such an energy by about 0.04 eV on average (3 to 6% of the mean size), and by 0.2 eV at most. The lab check above isn't of these energies.", "sort": "in place of Si", "distance_from_the_boundary's_plane_A": 0.0}, "by_coverage": [{"guests_per_nm2": 1.22, "guests'_spacing_along_their_rows_and_between_those_A": [9.1, 9.1], "doubts": ["Some of these results are doubtful; see the notes after them."], "results": {"r²SCAN": {"specific_resistance_fOhm_m2": 15.9, "conductance_per_fOhm_m2": 0.0423, "perfect_crystal's_ballistic_conductance_per_fOhm_m2": 0.13, "percent_of_channels_reflected": 67.4, "program's_estimate_of_the_k_sum's_error_in_the_conductance_percent": 1.0}, "PBEsol": {"specific_resistance_fOhm_m2": 14.6, "conductance_per_fOhm_m2": 0.04649, "perfect_crystal's_ballistic_conductance_per_fOhm_m2": 0.144, "percent_of_channels_reflected": 67.8, "program's_estimate_of_the_k_sum's_error_in_the_conductance_percent": 1.0}, "LAK": {"specific_resistance_fOhm_m2": 18.3, "conductance_per_fOhm_m2": 0.03717, "perfect_crystal's_ballistic_conductance_per_fOhm_m2": 0.116, "percent_of_channels_reflected": 68.1, "program's_estimate_of_the_k_sum's_error_in_the_conductance_percent": 1.0}}, "clean_boundary's_specific_resistance_fOhm_m2": {"r²SCAN": 14.8, "PBEsol": 13.7, "LAK": 16.4}, "added_resistance_fOhm_m2": {"r²SCAN": 1.1, "PBEsol": 0.9, "LAK": 1.9}, "added_as_percent_of_the_clean": {"r²SCAN": 7, "PBEsol": 6, "LAK": 12}, "agreement": "All 3 methods with a value have it raise the resistance, by 6% to 12%.", "in_r²SCAN": {"guest's_neighbours_within_1.25_times_its_shortest_bonds_A": {"Si": [2.38, 2.65, 2.65, 2.65, 2.65], "Mo": [2.68, 2.68]}, "widening_over_the_clean_boundary_A": 0.02, "grains'_slide_from_the_start_A": 0.0, "largest_change_in_a_distance_under_3.5_A_from_the_start_A": 0.01, "guest's_Bader_charge_e": -0.28}, "notes_on_the_results": {"doubts": ["In r²SCAN and PBEsol and LAK this cell or the clean one lacks the second, refined self-consistent run, so their difference is less sure.", "That matters more in this crystal. ", "In the transmission's longer slab r²SCAN leaves a force of 0.11 eV/Å on a relaxed atom.", "In r²SCAN, PBEsol and LAK: a crystal has few channels. "]}}], "the_boundary": {"about": "In r²SCAN, for the clean boundary in the periodic bicrystal. A bond joins unlike atoms within 3.28 Å. An atom is disturbed if its neighbours lie, as a root mean square, over a tenth of the shortest bond from their places in either grain.", "lattice_constants_A": [3.202, 3.202, 7.818], "energy_J_m2": 1.623, "excess_volume_A3_per_A2": 0.39, "repeat's_area_A2": 20.5, "the_boundary's_plane_is": "a mirror", "disturbed_atoms_per_nm2": 34.2, "net_bonds_missing_per_nm2": 9.8, "shortest_distances_A": {"bicrystal": {"Mo–Mo": 3.16, "Mo–Si": 2.44, "Si–Si": 2.26}, "bulk": {"Mo–Mo": 3.2, "Mo–Si": 2.6, "Si–Si": 2.58}}}, "structure_at_1.22_guests_per_nm2": {"guest's_place_among_the_atoms_between_counted_from_0": 64, "repeat_in_the_plane_A": [[9.056, 0.0, 0.0], [4.528, 9.0347, 0.0]], "lower_crystal": {"fills_the_heights_below_A": 3.788, "vectors_A": [[0.0, 4.5174, 0.0], [-4.528, 0.0, 0.0], [2.264, 1.1347, 1.9591]], "atoms_A": [["Mo", 3.395, 3.946, 6.07], ["Si", 3.395, 1.677, 7.384], ["Si", 3.395, -0.551, 8.674]]}, "atoms_between_A": [["Mo", 10.187, 2.807, 4.107], ["Mo", 5.659, 2.808, 4.106], ["Mo", 10.187, 7.325, 4.107], ["Mo", 5.659, 7.325, 4.108], ["Si", 3.396, 6.208, 4.755], ["Si", 7.922, 6.208, 4.755], ["Si", 7.923, 1.69, 4.756], ["Si", 3.395, 1.69, 4.756], ["Si", 1.131, 0.537, 5.431], ["Si", 5.659, 0.536, 5.421], ["Si", 10.187, 5.054, 5.416], ["Si", 5.659, 5.054, 5.422], ["Mo", 3.395, 3.936, 6.066], ["Mo", 7.923, 3.936, 6.066], ["Mo", 12.453, 8.456, 6.068], ["Mo", 7.921, 8.456, 6.068], ["Si", 5.659, 7.338, 6.715], ["Si", 10.187, 7.338, 6.716], ["Si", 10.187, 2.818, 6.714], ["Si", 5.659, 2.818, 6.716], ["Si", 3.394, 1.665, 7.397], ["Si", 7.924, 1.665, 7.397], ["Si", 7.924, 6.19, 7.398], ["Si", 3.394, 6.19, 7.398], ["Mo", 10.187, 5.068, 7.993], ["Mo", 5.659, 0.547, 8.006], ["Mo", 5.659, 5.062, 8.006], ["Mo", 1.131, 0.546, 8.03], ["Si", 3.397, 3.951, 8.684], ["Si", 7.921, 3.951, 8.684], ["Si", 7.919, 8.47, 8.703], ["Si", 12.455, 8.47, 8.703], ["Si", 10.187, 2.792, 9.328], ["Si", 5.659, 7.325, 9.333], ["Si", 10.187, 7.311, 9.355], ["Si", 5.659, 2.799, 9.362], ["Mo", 7.919, 6.2, 9.993], ["Mo", 3.398, 6.2, 9.993], ["Mo", 3.397, 1.671, 10.002], ["Mo", 7.921, 1.672, 10.002], ["Si", 10.187, 5.05, 10.533], ["Si", 5.659, 0.525, 10.545], ["Si", 5.659, 5.069, 10.564], ["Si", 1.131, 0.551, 10.687], ["Si", 3.393, 3.939, 11.35], ["Si", 7.924, 3.939, 11.35], ["Si", 7.904, 8.458, 11.385], ["Si", 12.47, 8.458, 11.385], ["Mo", 10.187, 2.886, 11.81], ["Mo", 5.659, 2.79, 11.884], ["Mo", 5.659, 7.246, 11.885], ["Mo", 10.187, 7.305, 11.894], ["Si", 3.364, 1.715, 12.699], ["Si", 7.953, 1.715, 12.699], ["Si", 7.959, 6.229, 12.741], ["Si", 3.358, 6.229, 12.741], ["Si", 5.659, 0.48, 12.967], ["Si", 10.187, 4.997, 12.972], ["Si", 5.659, 4.966, 12.975], ["Mo", 3.366, 3.954, 14.111], ["Si", 5.66, 8.164, 14.111], ["Mo", 7.951, 3.954, 14.111], ["Mo", 8.075, 8.392, 14.111], ["Mo", 12.299, 8.392, 14.111], ["Ag", 1.13, 1.505, 14.111], ["Si", 5.659, 4.966, 15.247], ["Si", 10.187, 4.997, 15.25], ["Si", 5.659, 0.48, 15.255], ["Si", 7.959, 6.229, 15.481], ["Si", 3.358, 6.229, 15.481], ["Si", 3.364, 1.715, 15.523], ["Si", 7.953, 1.715, 15.523], ["Mo", 10.187, 7.305, 16.327], ["Mo", 5.659, 2.79, 16.337], ["Mo", 5.659, 7.246, 16.337], ["Mo", 10.187, 2.886, 16.412], ["Si", 7.904, 8.458, 16.837], ["Si", 12.47, 8.458, 16.837], ["Si", 3.393, 3.939, 16.872], ["Si", 7.925, 3.939, 16.872], ["Si", 1.131, 0.551, 17.535], ["Si", 5.659, 5.069, 17.658], ["Si", 5.659, 0.525, 17.677], ["Si", 10.187, 5.05, 17.689], ["Mo", 3.397, 1.671, 18.219], ["Mo", 7.921, 1.672, 18.219], ["Mo", 7.919, 6.2, 18.229], ["Mo", 3.399, 6.2, 18.229], ["Si", 5.659, 2.799, 18.86], ["Si", 10.187, 7.311, 18.867], ["Si", 5.659, 7.325, 18.889], ["Si", 10.187, 2.792, 18.894], ["Si", 7.919, 8.47, 19.519], ["Si", 12.455, 8.47, 19.519], ["Si", 3.397, 3.951, 19.538], ["Si", 7.921, 3.951, 19.538], ["Mo", 1.131, 0.546, 20.192], ["Mo", 5.659, 5.062, 20.216], ["Mo", 5.659, 0.547, 20.216], ["Mo", 10.187, 5.068, 20.229], ["Si", 7.924, 6.19, 20.824], ["Si", 3.394, 6.19, 20.824], ["Si", 3.394, 1.665, 20.825], ["Si", 7.924, 1.665, 20.825], ["Si", 5.659, 7.338, 21.507], ["Si", 10.187, 7.338, 21.506], ["Si", 5.659, 2.818, 21.506], ["Si", 10.187, 2.818, 21.507], ["Mo", 3.395, 3.936, 22.155], ["Mo", 7.923, 3.936, 22.155], ["Mo", 7.921, 8.456, 22.154], ["Mo", 12.453, 8.456, 22.154], ["Si", 1.131, 0.537, 22.791], ["Si", 5.659, 0.536, 22.801], ["Si", 5.659, 5.054, 22.8], ["Si", 10.187, 5.054, 22.805], ["Si", 3.396, 6.208, 23.466], ["Si", 7.922, 6.208, 23.466], ["Si", 3.395, 1.69, 23.466], ["Si", 7.923, 1.69, 23.466], ["Mo", 10.187, 2.807, 24.115], ["Mo", 5.659, 2.808, 24.116], ["Mo", 5.659, 7.326, 24.114], ["Mo", 10.187, 7.325, 24.115]], "upper_crystal": {"fills_the_heights_above_A": 24.434, "vectors_A": [[0.0, -4.5174, 0.0], [4.528, 0.0, 0.0], [-2.264, -1.1347, 1.9591]], "atoms_A": [["Mo", 3.395, -2.819, 18.234], ["Si", 3.395, -0.551, 19.547], ["Si", 3.395, 1.678, 20.838]]}}, "run_times": ["r²SCAN relaxation between two leads, in our DFT code (53 atoms): 12 s on one H200.", "r²SCAN relaxation of a bicrystal and its third vector, in our DFT code (168 atoms): 328 s on 32 vCPUs (Intel Xeon).", "r²SCAN relaxation of a bicrystal and its third vector, in our DFT code (168 atoms): 9 s on one H200.", "r²SCAN relaxation between two leads, in our DFT code (212 atoms): 456 s on 32 vCPUs (Intel Xeon).", "r²SCAN transmission in our DFT code (428 atoms): 1,641 s on one H100.", "PBEsol transmission in our DFT code (428 atoms): 667 s on one H100.", "LAK transmission in our DFT code (428 atoms): 2,313 s on one H100.", "r²SCAN transmission in our DFT code (107 atoms): 742 s on 32 vCPUs (Intel Xeon).", "PBEsol transmission in our DFT code (107 atoms): 212 s on 32 vCPUs (AMD EPYC).", "LAK transmission in our DFT code (107 atoms): 1,507 s on 32 vCPUs (Intel Xeon)."]}